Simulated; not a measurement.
{"formula": "Sr2CaBi2", "space_group": "P-3m1", "property": "Seebeck coefficient against doping and temperature", "of": {"carriers": "holes"}, "method": {"name": "Boltzmann equation at a constant relaxation time, on HSE06's bands with spin–orbit coupling, as our own script fitted them to its levels and r²SCAN's", "program": "The DFT code and BoltzTraP2 26.3.1", "known_error": "In our tests on 16 doped crystals with gaps under 1 eV in r²SCAN, it missed 66 measured coefficients by 20 μV/K in the median, and nine in ten by under 70."}, "notes": ["BoltzTraP2 interpolated the bands from 114 k-points that symmetry leaves distinct, and misses further points near the edges by about 1 meV.", "The undoped values hang on the gap, and the coefficient above all on the assumption that electrons and holes have the same relaxation time. At 300 K they hold only for a perfect crystal, since a real one's defects can outnumber so few carriers.", "Each mass is that of one parabolic band with as many holes and the same conductivity or Seebeck coefficient. Those are of the holes alone, and count the undoped crystal's own among them.", "The values without an axis are for grains of all orientations side by side.", "While one sign of carrier conducts, the coefficient depends on how the relaxation time changes with energy, and not on its length. The second set of values has scattering in proportion to the density of states, which in doped crystals missed measurements by more, nearly always falling short, and sometimes had the wrong sign.", "The highest power factor is sought among the dopings of 10¹⁷ to 10²¹ per cm³ that give the coefficient the carriers' own sign, and leave the Fermi level within 0.5 eV of the gap.", "Doping only moves the Fermi level in the static crystal's bands, which is crude at 10²¹ per cm³. Phonon drag and polarons are left out, and whether the crystal can be so doped or so heated isn't calculated.", "The remaining notes are on the crystal's structure and ground state.", "The ground state's two gaps alone don't show whether spin–orbit coupling has inverted the bands.", "Without spin–orbit coupling, the gap in r²SCAN+rVV10 of a compound of Pb, Bi or Po can be far wider than the real one, as it is in PbTe and Bi₂Te₃.", "With spin–orbit coupling a gap in r²SCAN+rVV10 is usually too narrow, unless the bands are inverted, so it needn't be nearer the real one than the gap without."], "caution": "Some of these results are doubtful; see the notes after them.", "values": {"net_doping_per_cm3": [1e+18, 1e+19, 1e+20, 1e+21], "seebeck_coefficient_microvolt_per_K": {"300 K": [370, 195, 73, 18], "600 K": [312, 295, 132, 37], "900 K": [-27, 282, 178, 56]}, "seebeck_coefficient_with_scattering_by_density_of_states_microvolt_per_K": {"300 K": [264, 100, 31, -15], "600 K": [-162, 181, 67, -22], "900 K": [-205, -63, 94, -17]}, "seebeck_coefficient_by_axis_microvolt_per_K": {"a": {"300 K": [370, 206, 98, 27], "600 K": [37, 322, 168, 57], "900 K": [-223, 167, 216, 83]}, "c": {"300 K": [370, 193, 67, 13], "600 K": [401, 290, 124, 27], "900 K": [166, 317, 168, 43]}}, "conductivity_over_relaxation_time_1e18_per_ohm_m_s": {"300 K": [0.12, 1.1, 7.7, 35], "600 K": [0.12, 0.86, 6.9, 33], "900 K": [0.46, 0.78, 6.0, 31]}, "conductivity_over_relaxation_time_by_axis_1e18_per_ohm_m_s": {"a": {"300 K": [0.025, 0.22, 1.9, 17], "600 K": [0.042, 0.21, 2.0, 16], "900 K": [0.34, 0.28, 1.9, 15]}, "c": {"300 K": [0.32, 2.9, 19, 71], "600 K": [0.26, 2.2, 17, 67], "900 K": [0.7, 1.8, 14, 62]}}, "undoped_seebeck_coefficient_microvolt_per_K": {"300 K": -196, "600 K": -121, "900 K": -95}, "undoped_seebeck_coefficient_with_scattering_by_density_of_states_microvolt_per_K": {"300 K": -522, "600 K": -286, "900 K": -199}, "undoped_seebeck_coefficient_by_axis_microvolt_per_K": {"a": {"300 K": -534, "600 K": -316, "900 K": -248}, "c": {"300 K": 98, "600 K": 89, "900 K": 93}}, "undoped_conductivity_over_relaxation_time_1e18_per_ohm_m_s": {"300 K": 0.0015, "600 K": 0.097, "900 K": 0.49}, "undoped_conductivity_over_relaxation_time_by_axis_1e18_per_ohm_m_s": {"a": {"300 K": 0.001, "600 K": 0.076, "900 K": 0.41}, "c": {"300 K": 0.0023, "600 K": 0.14, "900 K": 0.67}}, "undoped_carriers_of_each_sign_per_cm3": {"300 K": 3400000000000000.0, "600 K": 3e+17, "900 K": 2e+18}, "fermi_level_below_the_valence_band_top_eV": {"300 K": [-0.04, 0.03, 0.15, 0.46], "600 K": [-0.15, -0.03, 0.12, 0.44], "900 K": [-0.23, -0.12, 0.08, 0.41]}, "conductivity_mass_in_electron_masses": {"300 K": [0.23, 0.25, 0.37, 0.8], "600 K": [0.32, 0.33, 0.41, 0.84], "900 K": [0.41, 0.41, 0.47, 0.92]}, "seebeck_mass_in_electron_masses": {"300 K": [0.38, 0.43, 0.54, 0.58], "600 K": [0.49, 0.5, 0.55, 0.62], "900 K": [0.54, 0.54, 0.57, 0.63]}, "highest_power_factor_over_relaxation_time_1e10_W_per_m_K2_s": {"300 K": 4.8, "600 K": 12, "900 K": 19}, "doping_at_that_power_factor_per_cm3": {"300 K": 3e+19, "600 K": 8e+19, "900 K": 1e+20}, "seebeck_coefficient_at_that_power_factor_microvolt_per_K": {"300 K": 128, "600 K": 146, "900 K": 155}, "gap_of_these_bands_eV": 0.32}, "structure": {"cell": {"a": 5.554, "c": 7.14}, "sites": [["Sr", "2d", "1/3", "2/3", 0.3107], ["Ca", "1a", 0, 0, 0], ["Bi", "2d", "1/3", "2/3", 0.7955]], "relaxed_in": "r²SCAN+rVV10", "starting_structure": "a guess, made by putting other elements into another crystal's structure, and relaxing or resizing it with learned potentials"}, "ground_state": {"method": "r²SCAN+rVV10", "program": "dft", "energy_above_hull_meV_per_atom": 64, "magnetic_order": "none"}, "notes_on_the_results": {"notes": ["The bands are r²SCAN's, corrected by a fit to HSE06's own levels at 52 k-points. Near the edges the fit misses a point that is left out of it by about 2 meV, on average.", "The bands have a gap of 0.32 eV, against a gap of 0.40 eV in r²SCAN with spin–orbit coupling.", "Within 0.3 eV of their top, the valence bands have maxima at Γ (one valley).", "The undoped crystal's own electrons and holes change the coefficient by 10 μV/K or more up to 10¹⁸ per cm³ at 600 K and up to 10¹⁹ at 900 K, and the second set's often at heavier doping and lower temperature too. Those values, of which some even have their sign reversed, hang on the gap, and on giving electrons and holes the same relaxation time."]}, "run_times": {"this_property": ["r²SCAN single point, 2 runs (5 atoms): 6 s (4×4×4 k-mesh) and 8 s (288 k-points) on 4 vCPUs (AMD EPYC).", "r²SCAN single point with band energies, 2 runs (5 atoms, 144 k-points): 9 s (bands at 4 k-points) and 19 s (bands at 104 k-points) on 4 vCPUs (AMD EPYC).", "r²SCAN+SOC single point with band energies, 3 runs (5 atoms, 108 k-points): from 7 s (bands at 42 k-points) to 15 s (bands at 38 k-points) on 16 vCPUs (Intel Xeon), summing to 34 s.", "r²SCAN+SOC single point with band energies, 4 runs (5 atoms, 108 k-points): from 12 s (bands at 8 k-points) to 36 s (bands at 7 k-points) on 4 vCPUs (Intel Xeon), summing to 86 s.", "Gaussian-process model of a hybrid's correction to the bands, 3 runs: 1 s each on 4 vCPUs (AMD EPYC), summing to 3 s.", "HSE06+SOC single point with band energies, 2 runs (5 atoms, 36 k-points, light settings): 67 s (bands at 25 k-points) and 76 s (bands at 20 k-points) on 16 vCPUs (Intel Xeon).", "BoltzTraP2, band interpolation and Boltzmann transport (5 atoms, 5 bands, 114 irreducible k-points): 7 s on 4 vCPUs (AMD EPYC).", "BoltzTraP2, band interpolation and search for valleys (5 atoms, 5 bands, 114 irreducible k-points): 5 s on 4 vCPUs (AMD EPYC).", "Together these used 57 vCPU-minutes."]}}